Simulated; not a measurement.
{"formula": "Sr2CuAu2", "space_group": "C2/m", "property": "plasma frequency and Fermi velocity", "method": {"name": "r²SCAN", "program": "The DFT code and BoltzTraP2 26.3.1", "known_error": "In our tests on 28 metals, its plasma frequencies missed the measured ones by 13% in the median and were mostly too high, most of all in the magnets Fe and FeSn, at 1.7 and 2.6 times the measured."}, "notes": ["BoltzTraP2 interpolated the bands from 713 irreducible k-points. The sums over the Fermi surface are at 300 K, without spin–orbit coupling. The plasma frequency is Drude's, unscreened. All electrons are taken to have one mean free path λ, which isn't calculated. Correlations that make electrons heavier are left out."], "structure": {"cell": {"a": 11.415, "b": 4.412, "c": 11.69, "beta": 117.4}, "sites": [["Sr", "4i", 0.088, 0, 0.3927], ["Sr", "4i", 0.3098, 0, 0.8575], ["Cu", "4i", 0.4132, 0, 0.1797], ["Au", "4i", 0.0538, 0, 0.9131], ["Au", "4i", 0.3709, 0, 0.3801]], "relaxed_in": "r²SCAN", "starting_structure": "a calculated one from the Alexandria database"}, "values": {"plasma_frequency_eV": 3.38, "rms_fermi_velocity_1e5_m_per_s": 4.96, "resistivity_times_mean_free_path_1e-16_ohm_m2": 25.0, "lowest_plasma_frequency_eV": 2.92, "highest_plasma_frequency_eV": 3.91, "resistivity_times_mean_free_path_along_best_axis_1e-16_ohm_m2": 20.8, "resistivity_times_mean_free_path_along_worst_axis_1e-16_ohm_m2": 31.7}, "ground_state": {"method": "r²SCAN", "program": "dft", "energy_above_hull_meV_per_atom": 52, "magnetic_order": "none"}, "notes_on_the_results": {"notes": ["The plasma frequency is 3.91 eV at 8° from c, 3.21 along b and 2.92 at 8° from the normal to the bc plane, with a root mean square of 3.38. On their own k-mesh, these sums have 0.46 states per eV and atom at the Fermi level.", "The resistivity times λ is 20.8 × 10⁻¹⁶ Ω m² along c, 24.9 along b and 31.7 normal to the bc plane, with a harmonic mean of 25.0."]}, "run_times": {"this_property": ["r²SCAN single point with band energies, 5 runs (10 atoms, 200 k-points): from 15 s (bands at 112 k-points) to 36 s (bands at 320 k-points) on 16 vCPUs (AMD EPYC), summing to 2.0 min.", "BoltzTraP2, band interpolation and Boltzmann transport, 3 runs (10 atoms, 5 bands): from 4 s (112 irreducible k-points) to 6 s (713 irreducible k-points) on 4 vCPUs (AMD EPYC), summing to 15 s.", "Together these used 33 vCPU-minutes."]}}